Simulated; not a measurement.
{"material": "amorphous HfSiO₄", "defect": "Sr in place of Hf", "method": "These results are calculated by density functional theory, in the hybrid HSE06 unless a key names another functional. The film is modelled by 6 periodic cells, with no surface, which were chosen from 8 for a low energy, a wide gap and few dangling bonds. First the learned potential PET-MAD-S 1.6 quenched them from the melt at about 70 K/ps, with springs to keep hot anions from pairing. r²SCAN then aged each by keeping whichever of over 100 local disturbances lowered it, and r²SCAN+rVV10 relaxed it to zero stress. Plain r²SCAN then relaxed its atoms once more. Each site is a random Hf atom of a cell. The film only relaxes about the defect, and isn't melted or annealed with it, so an impurity that was there during growth may be bonded otherwise. Our plane-wave PAW DFT code relaxed each charge at fixed volume and spin, first in r²SCAN (500 eV) from distorted starts and from the neighbouring charges' structures, and then in HSE06 (450 eV) from the best of those, at Γ. Spin–orbit coupling and zero-point motion are left out. Charged cells have Kumagai and Oba's correction, and vertical levels that of Gake et al., both in our own code, with the film's dielectric constants from perturbation theory in r²SCAN, at Γ in one to three of its cells.", "known_error": "In our tests, mostly on vacancies, H and main-group guests in oxides and nitrides, a site's thermodynamic level in HSE06 moved by 0.05 eV in VASP at the same structures (root mean square), by 0.2 in a cell four times as large, and by 0.2 with 60% more starts, which moved a mean of six sites by 0.1. Most hardly moved, and a few by 1 eV or more. Those starts moved HSE06's vertical levels by 0.4 eV, and formation energies in both HSE06 and r²SCAN by 0.2, apart from two sites in Si₃N₄. Where we compared them, HSE06's gaps of such cells lay from about 1.5 eV under measured ones (SiO₂ and AlN) to about 1 over (Nb₂O₅), so whether a level near an edge is in a real film's gap isn't settled.", "check_against_measurements": "In HSE06, eleven vertical levels in amorphous oxides were 0.9 eV from measured absorption, photoemission and detrapping energies (root mean square), which misses our bar of 0.6, though an absorption also has the attraction that these leave out. The error in a change was 1.2 eV, against 2.1 for predicting none. HSE06's thermodynamic levels in two silicate glasses failed against redox potentials in melts: under 80% of pairs were in order, and changes were worse than predicting none. A melt compensates each charge and these cells don't, and the errors follow the defect's charge, by about 1 eV for each unit.", "definitions": "A level is the Fermi level at which two relaxed charges are equal in energy, whatever barrier lies between them. A vertical level keeps the atoms of its first charge, and has no attraction between electron and hole. Each method's edges are its own highest filled and lowest empty levels of the same cell with nothing added. They can be tail states, and they and the film's own traps can lie on the miscoordinated atoms that a fast quench leaves. U is the level at which a charge gains an electron less that at which it loses one. It is given only at sites where every carrier is on or beside the defect, and the spin on the Sr changes in both steps with no bond between anions made or broken, so its mean needn't be the difference of the mean levels. A carrier counts as spread if under about half of it lies in a sphere of 15 atoms' volume. So small a cell can't hold a shallow, hydrogen-like state. A state with no unpaired electron is spin-restricted. Each method has its own state of each charge, which is the lowest that it found, except that one with a spread carrier has to be 0.7 eV lower to count, and one with a carrier trapped elsewhere 0.5 eV. Charges that weren't tried can be lower, as the film itself can trap further carriers. A bond is any contact within 0.45 Å of the covalent radii's sum that no third atom bridges at over 80°. Formation energies have the Fermi level at the method's own valence edge, and exchange atoms with fcc Sr and hcp Hf. They leave out what the glass itself gained, where undoing the defect shows a gain. If the Sr held all the change, its formal valence would be the charge plus 4. An atom's spin or share is that in its Voronoi cell.", "charges_tried": ["0", "−1", "−2"], "site": "1 of 6", "place_angstrom": [11.48, 4.37, 10.07], "bonds_of_the_Hf_that_was_there_in_r2scan": "O at 1.92, O at 1.94, O at 2.14, O at 2.17, O at 2.20, O at 2.44 Å", "the_host_cells_atoms_by_number_of_bonds_in_r2scan": {"Hf": {"5": 2, "6": 12, "7": 2, "8": 2}, "O": {"2": 36, "3": 31, "4": 5}, "Si": {"4": 17, "5": 1}}, "structure_before_relaxing_made_from_the_r2scan_host": {"lattice_angstrom": [[11.572, 0.355, 0.356], [0.357, 11.033, -0.283], [0.352, -0.285, 11.253]], "positions_angstrom": {"Hf1": [3.25, 3.2, 6.67], "Hf2": [8.77, 5.44, 6.01], "Hf3": [0.59, 6.2, 6.61], "Hf4": [2.67, 8.62, 6.15], "Hf5": [2.84, 6.57, 9.41], "Hf6": [0.67, 9.71, -0.12], "Hf7": [3.5, 2.41, 3.36], "Hf8": [0.32, 1.63, 1.77], "Hf9": [6.57, 3.13, 6.55], "Hf10": [3.47, 0.75, 0.31], "Hf11": [0.49, 3.52, 4.79], "Hf12": [5.27, 6.72, 6.67], "Hf13": [10.59, 7.65, 10.1], "Hf14": [1.68, 0.74, 9.2], "Hf15": [1.31, 0.48, 5.88], "Hf16": [6.05, 4.79, 9.26], "Hf17": [9.54, 1.51, 6.75], "O18": [0.95, 11.45, 3.17], "O19": [2.25, 2.2, 5.0], "O20": [1.36, 9.3, 1.7], "O21": [9.23, 7.22, 6.86], "O22": [10.44, 0.63, 1.52], "O23": [2.72, 4.37, 1.02], "O24": [3.57, 7.61, -0.39], "O25": [12.03, 2.6, 9.55], "O26": [6.79, 7.86, 6.3], "O27": [2.51, 6.87, 7.48], "O28": [1.27, 7.74, 10.05], "O29": [8.77, 8.81, 4.76], "O30": [7.35, 1.3, 6.93], "O31": [4.82, 6.25, 8.56], "O32": [0.79, 5.78, 1.98], "O33": [4.19, 7.6, 5.08], "O34": [7.98, 6.93, 1.69], "O35": [8.7, 7.55, 10.51], "O36": [-0.24, 2.93, 3.08], "O37": [8.14, 6.01, 4.29], "O38": [10.87, 5.4, 5.78], "O39": [4.35, 8.7, 7.47], "O40": [11.38, 2.32, 6.17], "O41": [5.96, 10.83, 7.88], "O42": [2.33, 1.64, 7.45], "O43": [4.88, 3.63, 7.69], "O44": [1.59, -0.82, 7.57], "O45": [10.54, 9.04, 8.75], "O46": [7.94, 2.31, 10.97], "O47": [0.63, 8.27, 6.69], "O48": [7.37, 4.51, 2.29], "O49": [1.61, 0.21, 11.35], "O50": [9.88, 5.38, 2.55], "O51": [4.13, 5.16, 5.46], "O52": [1.75, 9.58, 4.54], "O53": [8.53, -0.8, 2.84], "O54": [9.13, 0.39, 5.13], "O55": [3.86, 10.68, 9.33], "O56": [8.26, 9.83, 7.06], "O57": [7.31, 3.33, 8.68], "O58": [2.26, 4.65, 9.83], "O59": [8.8, 3.46, 6.42], "O60": [4.78, 4.02, 10.45], "O61": [3.35, 6.24, 2.9], "O62": [3.01, 2.12, 10.37], "O63": [1.59, 4.37, 6.51], "O64": [11.44, 6.11, 8.83], "O65": [4.05, 9.95, 0.64], "O66": [9.31, 1.62, 8.73], "O67": [11.15, 5.99, 11.46], "O68": [11.04, 9.53, 3.81], "O69": [12.18, 10.65, 9.55], "O70": [4.76, 1.98, 5.74], "O71": [7.08, 1.96, 2.25], "O72": [11.33, 11.1, 6.94], "O73": [7.05, 5.64, 10.69], "O74": [2.15, 4.15, 3.54], "O75": [9.59, 4.01, 9.84], "O76": [5.38, 1.24, 0.36], "O77": [3.33, -0.32, 5.83], "O78": [6.33, 10.63, 5.29], "O79": [10.3, 9.41, 0.4], "O80": [6.86, 3.3, 4.59], "O81": [6.02, 8.14, 0.68], "O82": [4.99, 3.48, 2.77], "O83": [5.7, 8.91, 9.7], "O84": [4.37, 0.65, 3.6], "O85": [2.46, 1.77, 1.84], "O86": [7.9, 0.17, 0.53], "O87": [1.85, 6.72, 5.0], "O88": [11.48, 3.96, 0.87], "O89": [6.81, 5.27, 6.91], "Si90": [6.59, 3.31, 3.01], "Si91": [7.07, 10.86, 6.71], "Si92": [3.26, 3.67, 10.72], "Si93": [2.26, 5.2, 2.3], "Si94": [9.12, -0.37, 1.41], "Si95": [0.91, 9.81, 3.16], "Si96": [11.12, 5.43, 1.56], "Si97": [4.96, 9.76, 8.54], "Si98": [8.31, 8.41, 6.26], "Si99": [9.52, 10.05, 4.04], "Si100": [4.74, 8.7, -0.11], "Si101": [7.26, 7.19, 0.26], "Si102": [11.75, 9.94, 8.05], "Si103": [6.94, 1.49, 0.7], "Si104": [8.58, 2.77, 9.56], "Si105": [3.35, 6.29, 4.53], "Si106": [4.61, 0.39, 5.17], "Si107": [8.31, 5.74, 2.7], "Sr108": [11.48, 4.37, 10.07]}}, "gap_in_hse06_ev": 5.88, "gap_in_r2scan_ev": 4.72, "levels": [{"charges": "0/−1", "above_valence_edge_in_hse06_ev": 2.19, "below_conduction_edge_in_hse06_ev": 3.69, "above_valence_edge_in_r2scan_ev": 1.22, "notes_on_hse06": ["Here the spin changes on the atoms beside the Sr, and hardly on the Sr itself."]}, {"charges": "−1/−2", "above_valence_edge_in_hse06_ev": 1.58, "below_conduction_edge_in_hse06_ev": 4.3, "above_valence_edge_in_r2scan_ev": 0.87, "notes_on_hse06": ["Here the spin changes on the atoms beside the Sr, and hardly on the Sr itself."]}, {"charges": "0/−2", "above_valence_edge_in_hse06_ev": 1.89, "below_conduction_edge_in_hse06_ev": 3.99, "above_valence_edge_in_r2scan_ev": 1.04}], "vertical_levels": [{"from_charge": "−1", "to_charge": "−2", "above_valence_edge_in_hse06_ev": 3.36, "below_conduction_edge_in_hse06_ev": 2.52}], "states_in_hse06": [{"charge": "0", "unpaired_electrons": 0, "carriers": "on or beside the defect", "lowest_of_the_charges_tried_at_fermi_levels": "below 1.89 eV", "formation_energy_in_r2scan_ev": 4.56, "bonds_of_the_added_Sr": "O at 2.43, O at 2.55, O at 2.57, O at 2.63, O at 2.77, O at 2.83, O at 3.05 Å", "new_bonds_between_anions": ["O25–O69 at 1.44 Å"], "other_minima": [{"uncorrected_energy_over_this_in_hse06_ev": 0.97, "unpaired_electrons": 2, "carriers": "some trapped elsewhere in the film"}], "unpaired_electrons_tried_in_either_method": [0, 2], "starts": {"HSE06": 3, "r²SCAN": 24}, "largest_force_ev_per_angstrom": 0.018, "relaxed_positions_of_atoms_that_moved_over_0.15_angstrom": {"Hf1": [2.86, 3.48, 6.71], "Hf2": [8.55, 5.46, 6.07], "Hf3": [0.1, 6.21, 6.37], "Hf4": [2.85, 8.62, 6.29], "Hf5": [3.01, 6.61, 9.53], "Hf6": [0.9, 9.54, 0.18], "Hf7": [3.37, 2.72, 3.41], "Hf8": [0.41, 1.86, 1.24], "Hf9": [6.31, 3.13, 6.56], "Hf10": [3.62, 0.81, 0.43], "Hf11": [0.23, 3.47, 4.44], "Hf12": [5.24, 6.53, 7.0], "Hf14": [1.85, 0.67, 9.31], "Hf15": [1.08, 0.7, 6.0], "Hf16": [6.47, 4.83, 9.46], "Hf17": [9.35, 1.57, 6.55], "O18": [1.21, 10.98, 3.92], "O19": [1.98, 2.39, 5.07], "O20": [1.44, 9.14, 1.95], "O21": [9.49, 7.3, 6.62], "O22": [10.75, 0.53, 1.57], "O23": [2.81, 4.68, 0.73], "O24": [3.57, 7.79, -0.2], "O25": [11.75, 1.87, 10.64], "O26": [6.99, 7.39, 6.24], "O27": [2.9, 7.01, 7.62], "O29": [8.68, 8.76, 4.59], "O30": [7.26, 1.23, 6.66], "O31": [5.1, 6.32, 8.96], "O32": [0.71, 6.04, 1.6], "O33": [4.04, 6.96, 5.34], "O34": [8.1, 7.0, 1.82], "O36": [-0.37, 2.39, 2.96], "O38": [10.56, 5.19, 5.64], "O39": [4.69, 8.79, 7.44], "O40": [11.14, 2.45, 6.13], "O41": [6.2, 10.87, 8.08], "O42": [1.88, 1.86, 7.69], "O43": [4.6, 4.44, 7.08], "O44": [1.43, -0.98, 7.94], "O45": [10.82, 9.32, 8.9], "O47": [0.71, 8.23, 6.51], "O49": [1.88, -0.06, 11.37], "O51": [3.46, 4.41, 4.82], "O52": [2.25, 8.69, 4.42], "O53": [8.83, -0.88, 2.81], "O54": [9.21, 0.26, 5.08], "O55": [4.01, 10.72, 9.34], "O56": [8.13, 9.7, 6.89], "O57": [6.77, 2.86, 8.61], "O58": [2.57, 4.62, 9.49], "O59": [8.48, 3.43, 6.24], "O60": [4.99, 3.83, 10.26], "O61": [3.13, 6.19, 2.87], "O63": [1.17, 4.46, 6.81], "O64": [11.15, 6.44, 8.63], "O65": [4.18, 10.06, 0.83], "O66": [9.31, 1.83, 8.55], "O67": [10.92, 5.97, 11.25], "O68": [11.18, 9.26, 4.12], "O69": [11.85, 11.6, 9.78], "O70": [4.51, 1.93, 6.37], "O73": [7.02, 5.73, 11.07], "O74": [1.68, 4.05, 2.98], "O75": [8.66, 4.27, 9.38], "O76": [5.55, 1.13, 0.33], "O77": [3.01, -0.27, 6.08], "O78": [5.95, 10.56, 5.46], "O79": [10.49, 9.39, 0.43], "O80": [6.39, 3.29, 4.55], "O81": [6.1, 8.29, 0.88], "O82": [4.92, 3.37, 2.43], "O83": [5.78, 8.94, 9.86], "O84": [4.14, 0.99, 3.99], "O86": [8.14, 0.23, 0.59], "O87": [1.5, 6.15, 4.91], "O88": [11.6, 4.06, 0.86], "O89": [6.87, 5.16, 7.28], "Si90": [6.46, 3.29, 2.93], "Si92": [3.44, 3.71, 10.54], "Si93": [2.09, 5.3, 2.01], "Si94": [9.37, -0.36, 1.42], "Si95": [1.14, 9.41, 3.51], "Si96": [11.05, 5.52, 1.32], "Si97": [5.17, 9.78, 8.65], "Si98": [8.31, 8.31, 6.08], "Si99": [9.69, 9.9, 4.03], "Si100": [4.82, 8.79, 0.07], "Si101": [7.33, 7.33, 0.43], "Si102": [11.77, 9.86, 7.77], "Si104": [8.24, 2.71, 9.34], "Si105": [3.04, 5.97, 4.48], "Si106": [4.32, 0.52, 5.5], "Sr108": [11.22, 4.16, 9.47]}}, {"charge": "−1", "unpaired_electrons": 1, "carriers": "on or beside the defect", "formation_energy_in_r2scan_ev": 5.78, "correction_included_in_hse06_ev": 0.21, "bonds_of_the_added_Sr": "O at 2.37, O at 2.54, O at 2.56, O at 2.58, O at 2.85, O at 2.85, O at 2.98, O at 3.06 Å", "atoms_with_most_spin": [{"atom": "O25", "spin": 0.85, "from_the_added_atom_angstrom": 2.5, "bonds": "Hf at 2.13, Hf at 2.28, Sr at 2.54 Å"}], "other_minima": [{"uncorrected_energy_over_this_in_hse06_ev": 0.11, "unpaired_electrons": 1, "carriers": "some trapped elsewhere in the film"}, {"uncorrected_energy_over_this_in_hse06_ev": 0.56, "unpaired_electrons": 1}], "unpaired_electrons_tried_in_either_method": [1], "starts": {"HSE06": 4, "r²SCAN": 12}, "largest_force_ev_per_angstrom": 0.016, "relaxed_positions_of_atoms_that_moved_over_0.15_angstrom": {"Hf1": [2.89, 3.48, 6.66], "Hf2": [8.61, 5.46, 6.07], "Hf3": [0.13, 6.27, 6.37], "Hf4": [2.84, 8.61, 6.2], "Hf5": [2.99, 6.62, 9.47], "Hf6": [0.81, 9.55, -0.05], "Hf7": [3.39, 2.81, 3.37], "Hf8": [0.39, 1.84, 1.18], "Hf9": [6.37, 3.14, 6.57], "Hf10": [3.57, 0.84, 0.44], "Hf11": [0.22, 3.4, 4.43], "Hf12": [5.26, 6.54, 7.0], "Hf14": [1.85, 0.59, 9.25], "Hf15": [1.17, 0.62, 6.01], "Hf16": [6.45, 4.83, 9.47], "O18": [1.12, 11.02, 3.89], "O19": [2.03, 2.39, 5.04], "O21": [9.53, 7.31, 6.54], "O22": [10.65, 0.58, 1.36], "O23": [2.83, 4.62, 0.78], "O24": [3.5, 7.9, -0.29], "O25": [11.82, 1.98, 10.56], "O26": [7.03, 7.39, 6.25], "O27": [3.03, 6.96, 7.55], "O29": [8.66, 8.8, 4.56], "O30": [7.34, 1.26, 6.72], "O31": [5.14, 6.34, 8.97], "O32": [0.74, 6.07, 1.5], "O33": [4.18, 7.0, 5.25], "O34": [8.05, 6.99, 1.82], "O36": [-0.38, 2.36, 2.92], "O38": [10.64, 5.22, 5.59], "O39": [4.69, 8.81, 7.41], "O40": [11.2, 2.42, 6.17], "O41": [6.18, 10.9, 8.01], "O42": [1.94, 1.89, 7.68], "O43": [4.64, 4.44, 7.08], "O47": [0.82, 8.26, 6.79], "O49": [1.88, -0.02, 11.38], "O51": [3.48, 4.46, 4.79], "O52": [2.22, 8.78, 4.34], "O53": [8.89, -0.81, 2.82], "O54": [9.28, 0.25, 5.16], "O55": [4.02, 10.73, 9.33], "O56": [8.13, 9.7, 6.89], "O57": [6.79, 2.86, 8.65], "O58": [2.52, 4.65, 9.54], "O59": [8.58, 3.43, 6.3], "O60": [4.94, 3.82, 10.22], "O61": [3.11, 6.24, 2.85], "O63": [1.22, 4.49, 6.77], "O64": [11.06, 6.36, 8.57], "O65": [4.21, 10.1, 0.83], "O66": [9.38, 1.9, 8.65], "O67": [10.87, 5.93, 11.19], "O68": [11.18, 9.24, 4.12], "O69": [12.31, 10.57, 9.6], "O70": [4.59, 1.96, 6.3], "O73": [6.92, 5.62, 11.16], "O74": [1.63, 4.14, 3.03], "O75": [8.63, 4.31, 9.45], "O77": [3.12, -0.24, 5.81], "O78": [6.07, 10.64, 5.35], "O80": [6.49, 3.32, 4.57], "O81": [6.03, 8.24, 0.85], "O82": [4.97, 3.5, 2.47], "O83": [5.8, 8.99, 9.84], "O84": [4.31, 1.13, 3.86], "O87": [1.65, 6.37, 5.04], "O88": [11.63, 4.07, 0.86], "O89": [6.91, 5.16, 7.28], "Si92": [3.4, 3.7, 10.55], "Si93": [2.07, 5.33, 2.0], "Si94": [9.32, -0.37, 1.36], "Si95": [1.1, 9.47, 3.42], "Si96": [11.06, 5.54, 1.26], "Si97": [5.17, 9.8, 8.61], "Si98": [8.33, 8.33, 6.06], "Si99": [9.71, 9.92, 4.04], "Si100": [4.79, 8.83, 0.03], "Si101": [7.25, 7.25, 0.43], "Si104": [8.25, 2.74, 9.41], "Si105": [3.11, 6.04, 4.47], "Si106": [4.43, 0.58, 5.36], "Sr108": [11.2, 4.14, 9.39]}}, {"charge": "−2", "unpaired_electrons": 0, "lowest_of_the_charges_tried_at_fermi_levels": "above 1.89 eV", "formation_energy_in_r2scan_ev": 6.64, "correction_included_in_hse06_ev": 0.72, "bonds_of_the_added_Sr": "O at 2.41, O at 2.42, O at 2.58, O at 2.64, O at 2.67, O at 2.94, O at 2.98 Å", "unpaired_electrons_tried_in_either_method": [0], "starts": {"HSE06": 2, "r²SCAN": 10}, "largest_force_ev_per_angstrom": 0.039, "relaxed_positions_of_atoms_that_moved_over_0.15_angstrom": {"Hf1": [2.9, 3.46, 6.65], "Hf3": [0.17, 6.2, 6.42], "Hf4": [2.83, 8.59, 6.2], "Hf5": [3.0, 6.61, 9.48], "Hf6": [0.84, 9.52, -0.06], "Hf7": [3.38, 2.81, 3.34], "Hf8": [0.38, 1.87, 0.99], "Hf9": [6.38, 3.14, 6.59], "Hf10": [3.58, 0.86, 0.4], "Hf11": [0.18, 3.32, 4.34], "Hf12": [5.27, 6.55, 7.01], "Hf14": [1.77, 0.63, 9.27], "Hf15": [1.19, 0.61, 6.0], "Hf16": [6.49, 4.85, 9.48], "O18": [1.12, 11.01, 3.89], "O19": [2.02, 2.4, 5.0], "O21": [9.52, 7.29, 6.57], "O22": [10.67, 0.57, 1.34], "O23": [2.83, 4.65, 0.8], "O24": [3.47, 7.95, -0.3], "O25": [11.96, 2.02, 10.54], "O26": [7.0, 7.44, 6.28], "O27": [3.05, 6.94, 7.56], "O28": [1.28, 7.54, 10.03], "O29": [8.68, 8.77, 4.57], "O30": [7.34, 1.25, 6.72], "O31": [5.17, 6.35, 8.99], "O32": [0.75, 6.16, 1.56], "O33": [4.21, 6.99, 5.26], "O34": [8.02, 7.02, 1.87], "O36": [-0.41, 2.36, 2.81], "O38": [10.67, 5.18, 5.59], "O39": [4.67, 8.81, 7.41], "O40": [11.19, 2.38, 6.13], "O41": [6.17, 10.89, 7.99], "O42": [1.98, 1.86, 7.63], "O43": [4.66, 4.43, 7.09], "O47": [0.82, 8.21, 6.8], "O49": [1.9, -0.03, 11.39], "O51": [3.5, 4.45, 4.79], "O52": [2.23, 8.77, 4.33], "O53": [8.91, -0.82, 2.82], "O54": [9.28, 0.22, 5.17], "O55": [4.01, 10.75, 9.33], "O56": [8.15, 9.71, 6.88], "O57": [6.8, 2.87, 8.66], "O58": [2.56, 4.65, 9.57], "O59": [8.59, 3.41, 6.32], "O60": [4.99, 3.89, 10.29], "O61": [3.13, 6.24, 2.87], "O63": [1.27, 4.51, 6.86], "O64": [11.04, 6.33, 8.6], "O65": [4.24, 10.12, 0.84], "O66": [9.36, 1.85, 8.66], "O67": [10.82, 6.02, 11.29], "O68": [11.2, 9.22, 4.12], "O69": [12.41, 10.41, 9.59], "O70": [4.61, 1.95, 6.29], "O72": [11.35, 11.16, 7.08], "O73": [6.98, 5.62, 11.18], "O74": [1.62, 4.17, 3.05], "O75": [8.66, 4.3, 9.45], "O77": [3.14, -0.23, 5.78], "O78": [6.08, 10.64, 5.33], "O80": [6.52, 3.33, 4.59], "O81": [6.0, 8.22, 0.85], "O82": [4.99, 3.52, 2.48], "O83": [5.79, 9.01, 9.83], "O84": [4.32, 1.14, 3.85], "O85": [2.45, 1.91, 1.79], "O86": [8.03, 0.17, 0.61], "O87": [1.7, 6.39, 5.1], "O88": [11.61, 4.2, 0.92], "O89": [6.94, 5.17, 7.29], "Si92": [3.45, 3.72, 10.58], "Si93": [2.07, 5.36, 2.02], "Si94": [9.35, -0.38, 1.36], "Si95": [1.12, 9.47, 3.41], "Si96": [11.05, 5.64, 1.35], "Si97": [5.14, 9.82, 8.6], "Si98": [8.34, 8.31, 6.08], "Si99": [9.72, 9.9, 4.05], "Si100": [4.78, 8.86, 0.02], "Si101": [7.25, 7.27, 0.46], "Si104": [8.27, 2.73, 9.42], "Si105": [3.14, 6.02, 4.49], "Si106": [4.45, 0.59, 5.34], "Sr108": [11.29, 4.14, 9.6]}}]}